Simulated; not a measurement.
{"formula": "Ag3AsS4", "space_group": "Pmn2_1", "property": "point defect", "of": {"defect": "Mo on As's site"}, "method": {"name": "r²SCAN supercell at one k-point, searched from several starting structures in PBEsol, corrected for its size, and set against HSE06's band edges", "program": "VASP 6.6.1, with our DFT code for the band edges and the permittivity, and pydefect 0.10.1 for the correction", "known_error": "Twenty donors' levels were 0.15 eV from measured ones on average, but the seven deeper than 0.1 eV were 0.4 off and the worst 1.4; formation energies were 0.5 eV off for Schottky and Frenkel pairs, nearly all in halides, and a like calculation of neutral oxygen vacancies was 0.8 eV off."}, "notes": ["Charges from +1 to −3 were calculated, in a supercell of 48 atoms whose images lie 9.6 Å apart. There, at one mean-value k-point, away from Γ, VASP relaxed 18 defect structures with PBEsol, and then, with r²SCAN, the best at each charge that the defect held. A relaxation stops, often at its first step in the second functional, once it is predicted to gain under 4 meV more in the first or 8 meV in the second, and that gain is counted. One that runs out of steps may have up to 50 meV left. The size correction (after Kumagai and Oba) uses a static permittivity of 9.7 to 10.3 by axis.", "Only the nearest neighbours are listed, so longer bonds may be left out.", "The remaining notes are on the crystal's structure and ground state.", "r²SCAN puts Cu's and Ag's filled d levels too high, so such a compound's gap is typically 0.6 to 1.1 eV too narrow, and can close."], "caution": "Some of these results are doubtful; see the notes after them.", "structure": {"cell": {"a": 7.817, "b": 6.987, "c": 6.615}, "sites": [["Ag", "2a", 0, 0.1495, 0], ["Ag", "4b", 0.2327, 0.3096, 0.46], ["As", "2a", 0, 0.8143, 0.4792], ["S", "2a", 0, 0.1029, 0.6101], ["S", "2a", 0, 0.8132, 0.1485], ["S", "4b", 0.2294, 0.6592, 0.5839]], "relaxed_in": "r²SCAN", "starting_structure": "a measured one from the Crystallography Open Database"}, "values": {"stable_charges": null, "transition_levels": null, "formation_energy_with_fermi_level_at_valence_band_top_eV": null, "formation_energy_with_fermi_level_in_mid_gap_eV": null}, "ground_state": {"method": "r²SCAN", "program": "our DFT code", "energy_above_hull_meV_per_atom": 0, "magnetic_order": "none"}, "notes_on_the_results": {"notes": ["The band edges are HSE06's, by our DFT code, 1.6 eV apart. Aligned by the mean electrostatic potential, HSE06's valence-band top lies 0.47 eV below r²SCAN's, and its conduction-band bottom 0.25 eV above r²SCAN's, whose gap is 0.84 eV with the supercell's settings. Unless it is said below, a deep level stays put while those edges move, so its depth changes by that edge's shift.", "The defect's levels aren't settled, since at a charge of −3 the whole cell rearranged. Started from the same rearrangement, the perfect supercell gains nothing that matters in PBEsol, so the rearrangement is the defect's own, and reaches too far for this cell.", "The study goes on without counting those runs of the defect, so none of the numbers below is settled. That leaves no calculated state at a charge of −3, though one there may be stable. It may lie far lower, so any formation energy below may be far too high, and any charge beyond those that were calculated is a guess. As the Fermi level rises through the gap, the defect's charge goes from +1 to 0. (+1/0) lies 1.18 eV above the valence-band top and 0.38 eV below the conduction-band bottom. A missing state could only deepen the donor level.", "At a charge of +1, it has 4 S at 2.22 Å, where As had 4 S at 2.20 Å. At a charge of 0, with one unpaired electron and 88% of the atoms' spin on one Mo, it has 4 S at 2.25 Å, where As had 4 S at 2.20 Å.", "Formation energy, not settled: 0.83 eV with the Fermi level in mid-gap (0.05 eV at the valence-band top and 1.23 eV at the conduction-band bottom), under the conditions of growth that favour the defect most, with chemical potentials, counted from the elements at 0 K, of −2.91 eV for Mo and −0.51 eV for As, in equilibrium with solid AgS₂ (structure by analogy), solid MoS₂ from the Materials Project and solid Ag₇AsS₆ from the Materials Project.", "At a charge of 0 the defect can capture a hole from the valence-band top, which frees 1.18 eV. Its luminescence isn't settled, since its levels aren't, so these numbers are only for information. The atoms then move, by 1.7 amu^½ Å in mass-weighted distance, and give 0.15 eV to phonons, so the emission peaks at 1.03 eV. Of that relaxation, 0.06 eV is the correction for the cell's size, mostly for the ions' polarisation beyond it. The motion and its forces are only those within the cell. By the forces that set off that motion, the phonons' mean energy is 40 meV, and so the Huang–Rhys factor is 3.7. That makes the band 0.18 eV wide at half its height in the cold, and 0.23 eV at 300 K. The two states' parabolas cross 1.8 eV up, which is the classical barrier to capture without light. Any error in HSE06's gap passes into these energies.", "At a charge of −3 at least one starting structure didn't settle, or rearranged the whole cell, and is left out. Where Mo has a partly filled d or f shell, its levels are less sure, since r²SCAN misplaces such a shell.", "These further numbers aren't settled. A state at a charge of −3 isn't counted, since the whole cell rearranged. If it is counted, then by r²SCAN's own states, at +1, 0, −1, −2 and −3, (0/−3) lies 0.20 eV below the conduction-band bottom."]}, "run_times": {"this_property": ["Our DFT code, r²SCAN single point (16 atoms, 36 k-points): 10 s on 4 vCPUs (AMD EPYC).", "Our DFT code, HSE06 single point with band energies (16 atoms, 54 k-points, bands at 2 k-points): 3.8 min on 16 vCPUs (AMD EPYC).", "Our DFT code, r²SCAN single point with band energies (16 atoms, 54 k-points, bands at 4 k-points): 17 s on 4 vCPUs (AMD EPYC).", "Our DFT code, r²SCAN DFPT Γ-point phonons, permittivity and Born charges with their ground state (16 atoms, 72 k-points, 294-point k-mesh for the density and further k-points of its own for the field's response): 5.4 min on 16 vCPUs (AMD EPYC).", "pydefect, finite-size charge corrections, 27 runs: 2 to 3 s each on 4 vCPUs, summing to 58 s.", "Its runs, timed or not, include those on the perfect crystal, and any on an element, but not those behind its hull of competing phases."]}}